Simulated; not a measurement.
{"formula": "K3PtO2", "space_group": "Pnnm", "property": "electric field gradients and quadrupole couplings", "method": {"name": "r²SCAN", "program": "dft", "known_error": "In our tests on 74 crystals, none a known magnet or with a U, 83 quadrupole couplings lay typically 10% from the measured ones, but small ones can be far off, and in four salts with nearly degenerate d orbitals Fe's Mössbauer splittings were mostly 1.6 to 3 times too large."}, "notes": ["The gradients are for atoms at rest. Vzz is the tensor's principal value of largest size. A coupling is the size of eQVzz/h, for the isotope's tabulated quadrupole moment Q (Stone, IAEA, INDC(NDS)-0833, 2021). A site's number counts its element's sites in the structure's order.", "Spin–orbit coupling is left out, which can move the gradients at and beside Pt. In our tests it moved some heavy elements' by next to nothing, and Bi's in Bi₂Se₃ by over half.", "The gradients are those of the magnetic state, whose order, uneven filling of the orbitals or slight distortion can give a site a gradient or an asymmetry that the structure's symmetry forbids. Where it makes a site's atoms differ, the largest is given. An NQR line leaves out the hyperfine field of that order, which would split it.", "The remaining notes are on the crystal's structure and ground state.", "The magnetic orders were compared without spin–orbit coupling, which is strong on Pt, and can change which is lowest.", "r²SCAN can choose the wrong magnetic order, or give one to a crystal that really has none."], "caution": "The crystal's structure or ground state is in some doubt; see the notes after the results.", "structure": {"cell": {"a": 5.761, "b": 10.623, "c": 4.342}, "sites": [["K", "2a", 0, 0, 0], ["K", "4g", 0.3977, 0.2295, 0], ["Pt", "2c", 0, 0.5, 0], ["O", "4g", 0.2588, 0.6169, 0]], "relaxed_in": "r²SCAN", "starting_structure": "a calculated one from the Open Quantum Materials Database"}, "values": {"sites": {"K1": {"Vzz_1e21_V_per_m2": 5.18, "asymmetry": 0.44, "Vzz_axis": "at 77° to its shortest bond (to O)", "isotope": "39K", "quadrupole_coupling_size_MHz": 7.55, "highest_NQR_line_MHz": 3.89}, "K2": {"Vzz_1e21_V_per_m2": 3.45, "asymmetry": 0.39, "Vzz_axis": "at 74° to its shortest bond (to O)", "isotope": "39K", "quadrupole_coupling_size_MHz": 5.02, "highest_NQR_line_MHz": 2.58}, "Pt": {"Vzz_1e21_V_per_m2": null}, "O": {"Vzz_1e21_V_per_m2": -8.6, "asymmetry": 0.03, "isotope": "17O", "quadrupole_coupling_size_MHz": 5.32, "highest_NQR_line_MHz": 1.6}}}, "ground_state": {"method": "r²SCAN", "program": "dft", "energy_above_hull_meV_per_atom": 16, "magnetic_order": "antiferromagnetic", "kind_of_order_is_decided_in_this_method": false}, "notes_on_the_results": {"notes": ["In 10²¹ V/m², Vzz comes out as +55.5 (asymmetry 0.46) at Pt. That isn't given as a value, since it's what is left of large parts that cancel, on which our codes have disagreed.", "The remaining notes are on the crystal's structure and ground state.", "The crystal lies 16 meV per atom above another structure of this formula, one built by analogy in space group P4_12_12.", "The magnetic order is undecided, since the lowest states are too close to rank with confidence.", "The gap depends on the order: in r²SCAN and on the same k-points, another state, with a net moment of 1.0 μB per formula unit, has a gap that is 0.12 eV narrower.", "Without a U, the gap in r²SCAN of a compound with moments on an open d shell can be several times too narrow."]}, "run_times": {"this_property": ["r²SCAN single point with electric field gradients (24 atoms, 90 k-points, spin-polarised): 44 s on 16 vCPUs (Intel Xeon)."]}}